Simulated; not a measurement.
{"series": "N adatoms on faces of Rh", "what_changes": "the face", "about": "These values are gathered from the members' own records, and the series may have further members that aren't given here. A pair of members is compared in the methods that have both. The methods disagree on it if two put it in opposite orders, each by more than any stated margin, and it's otherwise too close to tell if one is within that margin. Signs are counted likewise. A percentage is null where the mean size is within the margin. Agreement between methods doesn't show that they're right.", "quantities": [{"quantity": "barrier for hopping, in the easiest direction, in eV", "methods_and_checks": ["Plane-wave PAW in the DFT code. Sites and paths were searched on a learned potential that was corrected to each member's first method, and were converged in every semilocal one, while any hybrid's values are single points. A barrier for hopping is the highest saddle on the lowest route that was found from the adatom's lowest site to a copy of it, less that site's energy. On flat faces, mostly of metals, r²SCAN+rVV10's barriers have a median error of 26% against 87 measurements, which misses our mark of 20%."], "members": [{"member": "Rh(100)", "note": "Its own record lists a doubt.", "r²SCAN+rVV10": 0.608, "PBEsol": 0.696, "RPBE": 0.424}, {"member": "Rh(110)", "note": "Its own record lists a doubt.", "PBEsol": 0.544, "r²SCAN+rVV10": 0.538, "RPBE": 0.7}, {"member": "Rh(111)", "note": "Its own record lists a doubt.", "PBEsol": 0.764, "r²SCAN+rVV10": 0.755, "RPBE": 0.674}], "agreement": {"margin": 0.02, "all methods": {"on_each_member's_sign": {"agree": 3, "disagree": 0}, "on_each_pair's_order": {"agree": 1, "disagree": 2}}, "PBEsol against r²SCAN+rVV10": {"on_each_member's_sign": {"agree": 3, "disagree": 0}, "on_each_pair's_order": {"agree": 3, "disagree": 0}, "mean_difference": 0.0343, "mean_absolute_difference_as_percent_of_the_mean_size": 5.4, "mean_absolute_difference_in_changes_between_members_as_percent_of_their_mean_size": 37.8}, "RPBE against r²SCAN+rVV10": {"on_each_member's_sign": {"agree": 3, "disagree": 0}, "on_each_pair's_order": {"agree": 1, "disagree": 2}, "mean_difference": -0.0343, "mean_absolute_difference_as_percent_of_the_mean_size": 22.5, "mean_absolute_difference_in_changes_between_members_as_percent_of_their_mean_size": 159.4}}}, {"quantity": "adsorption energy, in eV", "methods_and_checks": ["Plane-wave PAW in the DFT code. Sites and paths were searched on a learned potential that was corrected to each member's first method, and were converged in every semilocal one, while any hybrid's values are single points. An adsorption energy is from the clean slab and the free atom, and is negative where the atom binds. Against 26 measured adsorption energies of metal atoms, nearly all on metals, r²SCAN+rVV10's median error is 26% (0.53 eV; always guessing the measured median gives 15%), and it binds too strongly in 21. That misses our mark of 10%."], "members": [{"member": "Rh(100)", "note": "Its own record lists a doubt.", "r²SCAN+rVV10": -5.491, "PBEsol": -6.252, "RPBE": -5.175}, {"member": "Rh(110)", "note": "Its own record lists a doubt.", "PBEsol": -5.877, "r²SCAN+rVV10": -5.047, "RPBE": -5.045}, {"member": "Rh(111)", "note": "Its own record lists a doubt.", "PBEsol": -6.089, "r²SCAN+rVV10": -5.338, "RPBE": -5.176}], "agreement": {"margin": 0.02, "all methods": {"on_each_member's_sign": {"agree": 3, "disagree": 0}, "on_each_pair's_order": {"agree": 2, "disagree": 0, "too_close_to_tell": 1}}, "PBEsol against r²SCAN+rVV10": {"on_each_member's_sign": {"agree": 3, "disagree": 0}, "on_each_pair's_order": {"agree": 3, "disagree": 0}, "mean_difference": -0.781, "mean_absolute_difference_as_percent_of_the_mean_size": 14.8, "mean_absolute_difference_in_changes_between_members_as_percent_of_their_mean_size": 17.8}, "RPBE against r²SCAN+rVV10": {"on_each_member's_sign": {"agree": 3, "disagree": 0}, "on_each_pair's_order": {"agree": 2, "disagree": 0, "too_close_to_tell": 1}, "mean_difference": 0.16, "mean_absolute_difference_as_percent_of_the_mean_size": 3.0, "mean_absolute_difference_in_changes_between_members_as_percent_of_their_mean_size": 70.7}}}]}